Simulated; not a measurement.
{"formula": "Zr3N4", "space_group": "Pnma", "property": "relaxed structure and formation energy", "method": {"name": "r²SCAN", "program": "dft", "known_error": "On compounds other than oxides and halides in our tests, it missed measured formation enthalpies by 0.06 eV per atom and volumes by 1.6% on average. Its competing phases and elements may have used one too. Put on one zero, their energies agreed within 0.13 meV per atom in nine of ten, but about one magnetic run in fifty ended in another state."}, "notes": ["A learned potential took the relaxation's first steps, and DFT finished it. No distortion of lower symmetry was looked for, except any that an order of spins or orbitals brings, so the crystal may be unstable against one.", "The hull is built from a list of measured and predicted phases of these elements, in the same method. Most of those were relaxed by a learned potential and then loosely by DFT, which in a few left the potential's cell as it was.", "In our tests the cohesive energies of 22 transition metals missed by 0.4 eV per atom on average, and a compound carries its elements' errors in proportion.", "A label such as Zr1 counts that element's sites, in the structure's order.", "The formation energy is relative to ω-Zr (lower in r²SCAN than its usual form) and N₂ molecules.", "The gap in r²SCAN is typically 20 to 30% too narrow, by our tests."], "structure": {"cell": {"a": 9.797, "b": 3.282, "c": 10.817}, "sites": [["Zr", "4c", 0.0691, 0.25, 0.1249], ["Zr", "4c", 0.1069, 0.25, 0.5935], ["Zr", "4c", 0.2308, 0.25, 0.8529], ["N", "4c", 0.006, 0.25, 0.7745], ["N", "4c", 0.2624, 0.25, 0.2151], ["N", "4c", 0.3567, 0.25, 0.4819], ["N", "4c", 0.397, 0.25, 0.9723]], "relaxed_in": "r²SCAN", "before_relaxation": {"source": "a calculated one from the Materials Project", "space_group": "Pnma", "cell": {"a": 9.802, "b": 3.284, "c": 10.824}, "sites": [["Zr", "4c", 0.069, 0.25, 0.1247], ["Zr", "4c", 0.1067, 0.25, 0.5936], ["Zr", "4c", 0.2309, 0.25, 0.8527], ["N", "4c", 0.0055, 0.25, 0.7744], ["N", "4c", 0.2629, 0.25, 0.2148], ["N", "4c", 0.3571, 0.25, 0.4814], ["N", "4c", 0.397, 0.25, 0.9722]]}}, "values": {"formation_energy_eV_per_atom": -1.806, "energy_above_hull_meV_per_atom": 0, "cohesive_energy_eV_per_atom": 6.98, "band_gap_eV": 1.42, "gap_is_direct": false, "least_direct_gap_eV": 1.46, "density_g_per_cm3": 6.3, "volume_Å3_per_atom": 12.42, "magnetic_order": "none", "dimensions_of_bonding": 3, "is_polar": false, "nearest_neighbours_Å": {"Zr–N": 2.08}, "neighbours": {"Zr1 and Zr3": "6 N at 2.08 to 2.38 Å and 11 Zr at 3.06 to 3.73 Å [ZrN₆ octahedron, uneven bonds, angles 78 to 113°; more N from 3.03 Å]", "Zr2": "7 N (4 at 2.10 to 2.19 and 3 at 2.46 to 2.73 Å) and 10 Zr at 3.06 to 3.73 Å", "N1": "4 Zr (2 at 2.10, 1 at 2.19 and 1 at 2.36 Å)", "N2": "5 Zr (1 at 2.13, 2 at 2.22 and 2 at 2.46 Å)", "N3": "6 Zr (5 at 2.32 to 2.38 and 1 at 2.73 Å)", "N4": "4 Zr (1 at 2.08, 2 at 2.10 and 1 at 2.18 Å)"}, "lowest_mixture_of_other_formulas": [{"formula": "Zr4N5", "space_group": "C2/m", "share_of_atoms": 0.964, "formation_energy_eV_per_atom": -1.844, "structure_is_from": "OQMD"}, {"formula": "N2", "space_group": "Pa-3", "share_of_atoms": 0.036, "formation_energy_eV_per_atom": -0.016, "structure_is_from": "the Materials Project"}], "energy_above_that_mixture_meV_per_atom": -28}, "measured": ["Measured: band gap 1.8 eV (optical absorption).", "Measured on Zr3N4 (cubic (c-Zr3N4), I-43d): band gap 1.6 eV.", "Measured on Zr3N4 (cubic (c-Zr3N4), I-43d): density 7.15 g/cm³.", "Measured on Zr3N4 (I-43d): volume 10.94 Å³/atom (diffraction)."], "notes_on_the_results": {"notes": ["Through its 6 N, Zr1 shares edges with 9 Zr, and corners with 7 Zr (Zr–N–Zr 110 to 177°). Through its 7 N, Zr2 shares a face with 1 Zr, edges with 8 Zr, and corners with 6 Zr. Through its 6 N, Zr3 shares a face with 1 Zr, edges with 7 Zr, and corners with 7 Zr (Zr–N–Zr 110 to 175°).", "Another structure of this formula, one from the Materials Project in space group Fd-3m, lies 43 meV per atom above the crystal.", "The relaxed crystal is itself among the listed phases, one from the Materials Project, and the Materials Project or the COD lists a sample in its space group.", "No moments survive from a start with parallel spins.", "The band gap is indirect, from Γ to a point near k = (0.11, 0, 0.33). At their nearest, the two edges' k-points lie 0.21 Å⁻¹ apart. The least direct gap lies at Γ. Here k is in the reciprocal axes of the conventional cell."]}, "run_times": {"relaxation_and_ground_state": ["r²SCAN single point (28 atoms, 32 k-points, spin-polarised): 23 s on 4 vCPUs (AMD EPYC).", "r²SCAN single point (28 atoms, 108 k-points): 11 s on 16 vCPUs (AMD EPYC).", "r²SCAN relaxation (28 atoms, 32 k-points, 6 steps): 8 s on 16 vCPUs (AMD EPYC).", "r²SCAN single point with band energies (28 atoms, 32 k-points, bands at 71 k-points): 11 s on 16 vCPUs (AMD EPYC).", "r²SCAN single point with band energies (28 atoms, 32 k-points, bands at 15 k-points): 12 s on 4 vCPUs (AMD EPYC).", "Together these used 10 vCPU-minutes."]}}